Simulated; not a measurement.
{"formula": "CdP4", "space_group": "P2_1/c", "property": "effective masses", "method": {"name": "r²SCAN without spin–orbit coupling or phonons, as the bare bands' conductivity masses, averaged over each edge's carriers at 300 K", "program": "The DFT code and BoltzTraP2 26.3.1", "known_error": "In our tests against HSE06 with spin–orbit coupling, r²SCAN's mean masses were 8% off for the electrons of 12 semiconductors and 13% off for the holes of nine, which were mostly too light."}, "notes": ["A carrier's mass is the harmonic mean over directions.", "The distance to the next band is the least at one k-point, among the states within 0.1 eV of the edge.", "Coordinates of k are in the reciprocal axes of the conventional cell."], "structure": {"cell": {"a": 5.289, "b": 5.176, "c": 7.66, "beta": 99.41}, "sites": [["Cd", "2a", 0, 0, 0], ["P", "4e", 0.2623, 0.2104, 0.7519], ["P", "4e", 0.3995, 0.602, 0.1003]], "relaxed_in": "r²SCAN", "starting_structure": "a measured one from the Crystallography Open Database"}, "values": {"electron_mass_mₑ": 0.55, "electron_masses_by_direction_mₑ": {"at 26° from the normal to the bc plane": 0.35, "across that direction": 0.77}, "electron_density_of_states_mass_mₑ": 0.89, "effective_density_of_conduction_states_at_300_K_per_cm3": 2.1e+19, "conduction_bottom_at": "near k = (0.11, 0, −0.21)", "distance_to_the_next_conduction_band_eV": 0.35, "hole_mass_mₑ": 0.27, "hole_masses_by_direction_mₑ": {"at 3° from [10−1]": 0.15, "along b": 0.3, "at 24° from [101]": 0.77}, "hole_density_of_states_mass_mₑ": 0.3, "effective_density_of_valence_states_at_300_K_per_cm3": 4.1e+18, "valence_top_at": "Γ", "distance_to_the_next_valence_band_eV": 0.54}, "ground_state": {"method": "r²SCAN", "program": "dft", "energy_above_hull_meV_per_atom": 0, "magnetic_order": "none"}, "notes_on_the_results": {"notes": ["The remaining notes are on the crystal's structure and ground state.", "At its size, the gap in r²SCAN is typically 20 to 40% too narrow, by our tests, and can be under half the real one."]}, "run_times": {"this_property": ["r²SCAN single point with band energies, 5 runs (10 atoms, 120 k-points): from 7 s to 11 s (both of those: bands at 320 k-points) on 16 vCPUs (AMD EPYC), summing to 49 s.", "r²SCAN single point with band energies (10 atoms, 120 k-points, bands at 1 k-point): 8 s on 4 vCPUs (AMD EPYC).", "BoltzTraP2, band interpolation and Boltzmann transport (10 atoms, 3 bands, 581 irreducible k-points): 6 s on 4 vCPUs (AMD EPYC).", "Together these used 14 vCPU-minutes."]}}